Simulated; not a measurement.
{"formula": "LaRhO3", "space_group": "Pnma", "property": "an insulator's quasiparticle gap, with spin–orbit coupling", "method": {"name": "G₀W₀ with spin–orbit coupling, starting from the crystal as relaxed in r²SCAN", "program": "dft", "run_in": "G₀W₀ with spin–orbit coupling", "as_run": ["G₀W₀ from r²SCAN, by the DFT code, on the structure that r²SCAN relaxed in the DFT code, with the screening's full dependence on frequency and without phonons. Each band edge is then moved as spin–orbit coupling moves it in r²SCAN."], "by_quantity": ["band gap, least direct gap: G₀W₀ from r²SCAN, plus r²SCAN's shift by spin–orbit coupling"], "in_general": "One step of many-body perturbation theory corrects the band edges, usually r²SCAN's. With elements beyond Ni, each then moves as spin–orbit coupling moves it in r²SCAN. Excitons and phonons are left out. On 23 heavy-atom crystals it missed measured gaps by 0.2 eV on average and 0.9 at worst, mostly too wide. Beyond those, CsF's was 0.8 too narrow. Copper's filled d levels make gaps about 1 eV too narrow, probably partly because our basis is incomplete. The DFT code calculates the quasiparticle levels, and r²SCAN's with and without the coupling. Our own scripts extrapolate the first in plane waves and k-points, interpolate them onto the crystal's denser bands, and add the coupling's effect.", "caveats": ["No parameter was fitted to measurement, but r²SCAN is G₀W₀'s usual start here because it came nearest to measured gaps in tests, which may have included this crystal."]}, "notes": ["G₀W₀ from r²SCAN, by the DFT code, on the structure that r²SCAN relaxed in the DFT code, with the screening's full dependence on frequency and without phonons. Each band edge is then moved as spin–orbit coupling moves it in r²SCAN."], "values": {"band_gap_by_G₀W₀_plus_r²SCAN's_shift_by_spin–orbit_coupling_in_eV": 1.61, "least_direct_gap_by_G₀W₀_plus_r²SCAN's_shift_by_spin–orbit_coupling_in_eV": 1.61, "excess_of_the_least_direct_gap_over_the_band_gap_by_G₀W₀_plus_r²SCAN's_shift_by_spin–orbit_coupling_in_eV": 0}, "structure": {"cell": {"a": 5.751, "b": 7.904, "c": 5.516}, "sites": [["La", "4c", 0.0616, 0.25, 0.4843], ["Rh", "4a", 0, 0, 0], ["O", "4c", 0.4759, 0.25, 0.5966], ["O", "8d", 0.2004, 0.5493, 0.6951]], "relaxed_in": "r²SCAN", "starting_structure": "a measured one from the Crystallography Open Database"}, "notes_on_the_results": {"notes": ["Band gap in G₀W₀, with spin–orbit coupling: 1.61 eV, direct, at Γ. Other k-points, in another valley or along a flat band, lie so near an edge in energy that whether the gap is direct is too close to tell. Taken at face value, the conduction band is about as high at the zone-boundary point k = (0, 0.5, 0) as at Γ. Here k is in the reciprocal axes of the conventional cell. Without the coupling the band gap is 1.61 eV. The steps and the error that follow are of that gap.", "In r²SCAN, G₀W₀'s two edge states lie 0.86 eV apart. With bare exact exchange in place of r²SCAN's exchange and correlation they would lie 9.4 eV apart, so screening takes back 7.8 eV. The quasiparticles' weights Z are 0.70 at the top and 0.71 at the bottom.", "Convergence: 64 k-points, with the screening and the empty bands cut off at 100 eV, give an unconverged 1.49 eV. Extrapolating the mesh, from 32 and 64 points, changes that by 0.00 eV. Extrapolating the basis, by runs with harder PAW files and cutoffs of up to 260 eV on a coarser mesh, and by a remainder that is fitted to higher cutoffs in small cells, changes it by +0.13 eV. The numerical error is about ±0.06 eV, mostly from the basis."], "on_the_method": {"caveats": ["The numerical error is about ±0.06 eV, mostly from the basis."], "uncertainty_of_the_calculation": {"band gap": "0.06 eV"}}}, "run_times": {"this_calculation": ["G₀W₀@r²SCAN quasiparticle energies with their ground state, 2 runs (20 atoms): 47 s (2 k-points, 2,479 bands, 260 eV screening cutoff) and 62 s (32 k-points, 661 bands, 100 eV screening cutoff) on 16 vCPUs (AMD EPYC).", "G₀W₀@r²SCAN quasiparticle energies with their ground state (20 atoms, 64 k-points, 661 bands, 100 eV screening cutoff): 85 s on 60 vCPUs (AMD EPYC).", "G₀W₀@r²SCAN quasiparticle energies with their ground state, 3 runs (20 atoms, 2 k-points): from 21 s (661 bands, 100 eV screening cutoff) to 65 s (1,299 bands, 165 eV screening cutoff) on 4 vCPUs (Intel Xeon), summing to 2.0 min.", "r²SCAN single point with band energies (20 atoms, 96 k-points, bands at 16 k-points): 14 s on 4 vCPUs (AMD EPYC).", "r²SCAN+SOC single point with band energies (20 atoms, 72 k-points, with a search for the band edges over many further k-points): 39 s on 16 vCPUs (AMD EPYC).", "Together these used 2.2 vCPU-hours."]}}